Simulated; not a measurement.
{"formula": "InAlN2", "space_group": "Pmc2_1", "property": "a calculation that gave no result", "of": {"calculation": "a search for hops corrected by DFT", "settings": {"ion": "N", "by": "vacancy", "directions": 1}}, "method": {"name": "a search for hops corrected by DFT, for the crystal as relaxed in r²SCAN", "program": "UPET 0.3.1, and the DFT code"}, "notes": ["The remaining notes are on the crystal's structure and ground state.", "The gap in r²SCAN is typically 20 to 30% too narrow, by our tests."], "structure": {"cell": {"a": 3.294, "b": 5.771, "c": 5.372}, "sites": [["In", "2a", 0, 0.176, 0], ["Al", "2b", 0.5, 0.3394, 0.4984], ["N", "2a", 0, 0.1893, 0.5937], ["N", "2b", 0.5, 0.3659, 0.1484]], "relaxed_in": "r²SCAN", "starting_structure": "an ordered model of a disordered alloy, made by putting other elements into a structure from the Materials Project or the Crystallography Open Database and relaxing it with the learned potential PET-OMat"}, "ground_state": {"method": "r²SCAN", "program": "dft", "energy_above_hull_meV_per_atom": 39, "magnetic_order": "none"}, "notes_on_the_results": {"notes": ["No barrier is given for N by vacancies, since DFT didn't settle the saddle in 10 steps from the learned potential's structure. The search ran in the learned potential PET-MAD, in a supercell of 64 atoms that repeats every 10.3 Å, with the crystal's lattice held. The vacancy is made by removing N³⁻, against a uniform background charge. A real vacancy may take a lower charge than that. As the potential relaxes it in this supercell, without DFT, the vacancy is lowest at N2. It is 0.21 eV higher at N1. In r²SCAN, N1 is the lowest, and N2 is 0.15 eV higher. Energies are counted from the vacancy's lowest form, and the potential's values, in the same supercell, are in brackets. Those come from structures that the potential relaxed and DFT didn't. The vacancy's hops calculated in r²SCAN are one from N2 to N2, of 3.10 Å along ⟨012⟩, with its saddle at 1.80 eV (2.86); one from N1 to N1, of 3.29 Å along a, at 1.95 eV (3.56); one from N1 to N2, of 3.06 Å, at 2.53 eV (3.40). DFT's steps broke off before they had settled the saddle at 1.95 eV, so that energy is only the last step's, and is no result. The potential's own energies, on structures that it relaxed and DFT didn't, give 2.86 eV in this supercell. Taken as they stand, DFT's give a path along c at 1.80 eV. That figure comes from a run that broke down, so it is no result. In the supercell the potential has 2.86 eV for the saddle that limits its own easiest path, and on the same structures, with no atom moved, a second potential, PET-OMat, has 2.37 eV.", "The remaining notes are on the crystal's structure and ground state.", "Another structure of this formula, one from the Materials Project in space group Pna2_1, lies 26 meV per atom below the crystal."]}, "run_times": {"this_calculation": ["The learned potential PET-MAD, relaxations and nudged elastic bands for a vacancy's hops (63 atoms, at least 9 paths, minima and saddles relaxed again with 255 atoms): 6.2 min on 16 vCPUs (Intel Xeon).", "The learned potential PET-MAD, finite-difference Hessian to precondition DFT's steps, 5 runs (63 atoms): 37 to 48 s each on 4 vCPUs (Intel Xeon), summing to 3.5 min.", "r²SCAN single point, 36 runs (63 atoms, 1 k-point, charged cell): 8 to 23 s each on 4 vCPUs, summing to 7.9 min.", "Together these used 2.4 vCPU-hours."]}}